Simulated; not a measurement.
{"formula": "Y2Pd9Zn", "space_group": "P4/mmm", "property": "Bader charges", "method": {"name": "r²SCAN, with Bader's analysis of the density", "program": "our DFT code", "known_error": "In our tests on over 100 crystals, our DFT code's and VASP's mean charges of an element differed by 0.01 e in the median, and by about 0.3 e at most, in perchlorates, where our DFT code's match a calculation with all the electrons."}, "notes": ["Sites are numbered by element in the order of the structure's list, and are given only where an element's atoms differ by 0.05 e or more.", "A Bader charge is not an oxidation state: in a salt it's usually smaller, and in an alloy it also counts how the atoms share the space.", "Our own script averages the atoms' charges, and gives any maximum of the density on a bond between two like atoms of a non-metal or metalloid to those atoms.", "Electrons between the atoms, as in an electride, count as an atom's unless the density has a maximum there."], "values": {"mean_charges_e": {"Y": 1.74, "Pd": -0.45, "Zn": 0.55}, "charges_of_unlike_sites_e": {"Pd1": -0.16, "Pd2": -0.55, "Pd3": -0.57, "Pd4": -0.4}, "mean_basin_volumes_Å3": {"Y": 13.1, "Pd": 17.6, "Zn": 11.5}}, "structure": {"cell": {"a": 4.064, "c": 11.856}, "sites": [["Y", "2g", 0, 0, 0.3241], ["Pd", "1c", 0.5, 0.5, 0], ["Pd", "2e", 0, 0.5, 0.5], ["Pd", "2h", 0.5, 0.5, 0.3279], ["Pd", "4i", 0, 0.5, 0.1516], ["Zn", "1a", 0, 0, 0]], "relaxed_in": "r²SCAN", "starting_structure": "a calculated one from the Alexandria database"}, "ground_state": {"method": "r²SCAN", "program": "our DFT code", "energy_above_hull_meV_per_atom": 27, "magnetic_order": "none"}, "run_times": {"this_property": ["Our DFT code, r²SCAN single point with Bader charges (12 atoms, 432 k-points): 47 s on 4 vCPUs (Intel Xeon)."]}}